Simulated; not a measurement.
{"formula": "ZnP2", "space_group": "P4_32_12", "property": "band gap", "method": {"name": "HSE06, without phonons or spin–orbit coupling, but for the values that name the coupling", "program": "dft", "known_error": "In our tests on 150 semiconductors to which it gave 1 to 4 eV, HSE06 missed the measured gap by 0.3 eV on average, and was up to about 1 eV too narrow in ionic ones."}, "notes": ["HSE06's band edges were sought on its k-mesh, at points where the ground state's bands lie at or near their edges, and where its own levels pointed to a narrower gap. So a place that symmetry doesn't fix is usually taken from those bands, and is only rough.", "Coordinates of k are in the reciprocal axes of the conventional cell."], "structure": {"cell": {"a": 5.059, "c": 18.43}, "sites": [["Zn", "8b", 0.1373, 0.3456, 0.1991], ["P", "8b", 0.0087, 0.0178, 0.374], ["P", "8b", 0.1808, 0.6967, 0.441]], "relaxed_in": "r²SCAN", "starting_structure": "a measured one from the Crystallography Open Database"}, "values": {"band_gap_eV": 2.15, "gap_type": "indirect", "valence_top_at": "near k = (0.37, 0.37, 0)", "conduction_bottom_at": "Γ", "least_direct_gap_eV": 2.27, "least_direct_gap_at": "Γ", "band_gap_with_spin_orbit_eV": 2.15}, "measured": ["The measured band gap is about 2.22 eV, an indirect gap, at 4.2 K, by optical absorption, on a single crystal, taken here to be of the form with space group P4_32_12 (Rubenstein and Dean, Journal of Applied Physics, 1970).", "The measured least direct gap is 2.46 eV, at an unstated temperature (quoted by Živković et al., Journal of Physics: Condensed Matter, 2019).", "A measured gap includes the effects of vibrations and of spin–orbit coupling, which usually narrow it, and an optical one is lower again by the exciton's binding. Where the gap is indirect, a value that isn't said to be direct or indirect may be the lowest direct gap.", "Measured: band gap 2.21 eV (optical spectra)."], "ground_state": {"method": "r²SCAN", "program": "dft", "energy_above_hull_meV_per_atom": 0, "band_gap_eV": 1.63, "magnetic_order": "none"}, "notes_on_the_results": {"notes": ["Spin–orbit coupling doesn't change the gap in r²SCAN on this structure, and so is taken not to change HSE06's."]}, "run_times": {"this_property": ["HSE06 single point with band energies (24 atoms, 36 k-points, bands at 1 k-point): 4.1 min on 16 vCPUs (AMD EPYC).", "r²SCAN+SOC single point with band energies (24 atoms, 32 k-points, with a search for the band edges): 22 min on 16 vCPUs (Intel Xeon).", "Together these used 7.0 vCPU-hours.", "Of these, the runs added for a study of the band edges with spin–orbit coupling used 5.9 vCPU-hours."]}}